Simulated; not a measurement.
{"formula": "PtAgAu4", "space_group": "Cmc2_1", "property": "Mössbauer parameters", "of": {"nucleus": "197Au"}, "method": {"name": "r²SCAN", "program": "dft", "known_error": "Those of linear gold(I) were 11 to 38% too small, and those of square-planar gold(III) up to 1.9 mm/s off, most of all where the measured one is near zero."}, "notes": ["Spin–orbit coupling is left out, which can move the gradients at and beside Pt and Au. In our tests it moved some heavy elements' by next to nothing, and Bi's in Bi₂Se₃ by over half.", "Where the asymmetry is near 1, the signs and Vzz's axis say little."], "caution": "Some of these results are doubtful; see the notes after them.", "structure": {"cell": {"a": 2.866, "b": 14.916, "c": 9.579}, "sites": [["Pt", "4a", 0, 0.1649, 0], ["Ag", "4a", 0, 0.2783, 0.2517], ["Au", "4a", 0, 0.0573, 0.7504], ["Au", "4a", 0, 0.171, 0.4992], ["Au", "4a", 0, 0.3874, 0.745], ["Au", "4a", 0, 0.4988, 0.9988]], "relaxed_in": "r²SCAN", "starting_structure": "a calculated one from the Alexandria database"}, "values": {"sites": {"Au1": {"isomer_shift_mm_per_s": null, "quadrupole_splitting_mm_per_s": -0.48, "Vzz_1e21_V_per_m2": -3.95, "asymmetry": 0.97, "Vzz_axis": "towards a neighbouring Pt"}, "Au2": {"isomer_shift_mm_per_s": null, "quadrupole_splitting_mm_per_s": 0.84, "Vzz_1e21_V_per_m2": 7.4, "asymmetry": 0.69, "Vzz_axis": "along c"}, "Au3": {"isomer_shift_mm_per_s": null, "quadrupole_splitting_mm_per_s": 0.58, "Vzz_1e21_V_per_m2": 5.15, "asymmetry": 0.66, "Vzz_axis": "at 32° to its shortest bond (to Ag)"}, "Au4": {"isomer_shift_mm_per_s": null, "quadrupole_splitting_mm_per_s": 0.52, "Vzz_1e21_V_per_m2": 4.41, "asymmetry": 0.8, "Vzz_axis": "at 86° to its shortest bond (to Pt)"}}}, "ground_state": {"method": "r²SCAN", "program": "dft", "energy_above_hull_meV_per_atom": 25, "magnetic_order": "none"}, "notes_on_the_results": {"notes": ["The parameters are for atoms at rest. Velocities are for the γ ray of 77.3 keV. The splitting has the sign of eQVzz, for the ground level's tabulated quadrupole moment Q of +547 mb (Stone, IAEA, INDC(NDS)-0833, 2021). A site's number counts its element's sites in the structure's order.", "At Au1 the isomer shift comes out as −0.55 mm/s.", "At Au1, a coarser mesh of k-points changes the quadrupole splitting by 0.04 mm/s.", "At Au2 the isomer shift comes out as −0.30 mm/s.", "At Au2, a coarser mesh of k-points changes the quadrupole splitting by 0.04 mm/s.", "At Au3 the isomer shift comes out as −0.46 mm/s.", "At Au3, a coarser mesh of k-points changes the quadrupole splitting by 0.03 mm/s.", "At Au4 the isomer shift comes out as −0.69 mm/s.", "By Löwdin's projections in the DFT code, Au2's d orbitals hold 9.76 electrons, and dxy + dx²−y² − (dxz + dyz)/2 − dz² is −0.03, with z along the axis of Vzz; Au3's d orbitals hold 9.77 electrons, and dxy + dx²−y² − (dxz + dyz)/2 − dz² is −0.02, with z along the axis of Vzz; Au4's d orbitals hold 9.75 electrons, and dxy + dx²−y² − (dxz + dyz)/2 − dz² is −0.02, with z along the axis of Vzz. These counts move charge from anions to cations, so they compare only between sites with like neighbours, and to about 0.03 electron. A positive imbalance makes Vzz more positive, but uneven p orbitals, which aren't counted, often outweigh it.", "The isomer shift is against a source in Pt, from the density at the nucleus by a straight line that is fitted to the measured shifts of 12 sites. It misses those by nearly a fifth of their range, so the shift isn't given as a value."]}, "run_times": {"this_property": ["r²SCAN single point with electric field gradients (12 atoms, 900 k-points): 4.7 min on 4 vCPUs (Intel Xeon).", "r²SCAN single point with electric field gradients on a coarser k-mesh as a check (12 atoms, 540 k-points): 3.2 min on 4 vCPUs (Intel Xeon).", "r²SCAN single point (12 atoms, 540 k-points): 55 s on 16 vCPUs (Intel Xeon).", "Together these used 46 vCPU-minutes."]}}